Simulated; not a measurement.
{"formula": "Cs2Cd3ScF12", "space_group": "R-3m", "property": "magnetic ordering temperature, exchange couplings and magnons", "method": {"name": "r²SCAN linear response, with a classical Monte Carlo", "program": "The DFT code and UppASD 6.0.2"}, "notes": ["These values belong to the calculated collinear order, which may well not be the real one, and another order would have others.", "The spins are turned slightly, with all the electrons free to relax, and the energy is mapped on E = −Σ J e·e over pairs of unit vectors, so a positive J favours parallel spins.", "The Curie–Weiss temperature is much rougher than an ordering temperature, and can have the wrong sign where couplings compete.", "A coupling's neighbours are the number of such pairs that an atom of its first site has, on average.", "An element's sites are numbered as they come in the structure.", "The remaining notes are on the crystal's structure and ground state.", "r²SCAN can give a metal moments that are too large, or that the real one lacks, and can choose the wrong order."], "caution": "Some of these results are doubtful; see the notes after them.", "values": {"curie_temperature_K": 29, "mean_field_temperature_K": 154, "curie_weiss_temperature_K": 153, "model_keeps_the_order": true, "magnon_bandwidth_meV": 1340, "mean_spins_with_what_they_induce_μB": {"Cd": 0.09, "F2": 0.1}, "chief_couplings": [{"pair": "Cd–F2", "distance_Å": 2.15, "neighbours": 4, "J_meV": 11.9}, {"pair": "Cd–F2", "distance_Å": 4.07, "neighbours": 2, "J_meV": -0.5}, {"pair": "Cd–F2", "distance_Å": 7.69, "neighbours": 4, "J_meV": -0.26}, {"pair": "Cd–F2", "distance_Å": 7.69, "neighbours": 2, "J_meV": 0.0}, {"pair": "F2–F2", "distance_Å": 3.03, "neighbours": 2, "J_meV": 3.8}, {"pair": "F2–F2", "distance_Å": 3.06, "neighbours": 2, "J_meV": 2.8}, {"pair": "F2–F2", "distance_Å": 4.31, "neighbours": 2, "J_meV": 5.4}, {"pair": "F2–F2", "distance_Å": 5.75, "neighbours": 4, "J_meV": -0.7}, {"pair": "F2–F2", "distance_Å": 7.81, "neighbours": 2, "J_meV": -0.7}, {"pair": "F2–F2", "distance_Å": 7.81, "neighbours": 4, "J_meV": 0.0}, {"pair": "Cd–Cd", "distance_Å": 3.91, "neighbours": 4, "J_meV": 0.6}]}, "structure": {"cell": {"a": 7.815, "c": 19.488}, "sites": [["Cs", "6c", 0, 0, 0.3557], ["Cd", "9d", 0.5, 0, 0.5], ["Sc", "3a", 0, 0, 0], ["F", "18h", 0.1238, 0.8762, 0.9431], ["F", "18h", 0.1306, 0.8694, 0.1997]], "relaxed_in": "r²SCAN", "starting_structure": "a calculated one from the Alexandria database"}, "ground_state": {"method": "r²SCAN", "program": "dft", "energy_above_hull_meV_per_atom": 41, "magnetic_order": "ferromagnetic", "kind_of_order_is_decided_in_this_method": false}, "notes_on_the_results": {"notes": ["No d or f shell in it has a moment of over 0.25 μB, so the model takes the atoms with the largest moments for its spins. Such moments needn't act as rigid spins, so its temperatures may be far off.", "An oxide or a halide without a gap is often a false metal, whose couplings can be far from the real crystal's.", "In this calculation it is a metal.", "All of one atom's couplings add up to: Cd +42.8, F2 +38.0 meV. The model fades them out between 12 and 24 Å, and each sum is of the faded ones, though the chief couplings are given whole.", "In the model this order is stable against every small turn, so no spiral, canting or other order lies lower.", "In one direction its order has next to no stiffness, since its layers or chains are hardly coupled or since couplings cancel, and a lone layer or chain of such spins never quite orders. So the Monte Carlo's figure is only an estimate: the temperature at which the order spreads across the finite sample that was simulated, or across one of its layers. Whether and where the real crystal orders would depend on its anisotropy and on quantum fluctuations, which are left out.", "The magnons are from linear spin-wave theory without anisotropy, and the stiffness D of ħω = Dq² is 96 meV Å², the geometric mean of three principal values that run from 12 to 270. That is an exchange stiffness A of 0.10 pJ/m. But the long waves depend too much on distant couplings for that to be given as a value. The higher magnons would be broadened by the electrons' spin flips. The model holds these small moments at a fixed size, so its magnons may be far off.", "The response is on a k-mesh of 320 points, with a smearing of 0.1 eV.", "Moments this small change their size as they turn, which the model leaves out, so the temperatures may be wrong by a factor of two or more.", "A metal's distant couplings converge slowly. In our test on 142 metals of up to 16 atoms, by the force theorem, a k-mesh 1.5 times as fine, with the couplings faded out by 36 Å, changed the mean-field temperature by a median 1%. It changed those stiffnesses and magnon speeds that we would give as values by a median 3%, and one in ten by over 14%, and it reversed the order's stability against small turns in 9 of the metals.", "The remaining notes are on the crystal's structure and ground state.", "The magnetic order is undecided, since a rougher run with opposed spins, which are slight within the atomic spheres, ended near or below parallel spins and wasn't followed up.", "The crystal's carriers and moments are those of holes in its anions' p bands. A functional without exact exchange spreads such holes too far, and so can a hybrid on the same symmetric structure. A real crystal would probably trap them, on single anions or in bonds between two, and not be a magnetic metal."]}, "run_times": {"this_property": ["r²SCAN single point (18 atoms, 50 k-points, spin-polarised, light settings): 19 s on 4 vCPUs (Intel Xeon).", "r²SCAN single point with exchange couplings (18 atoms, 320 k-points, spin-polarised): 5.5 min on 16 vCPUs (Intel Xeon).", "UppASD, classical Heisenberg Monte Carlo temperature scan with the model's ground state and spin waves (9 spins and 6,918 couplings per cell, supercells of some thousands of spins): 9.6 min on 2 vCPUs (AMD EPYC).", "Together these used 1.8 vCPU-hours."]}}